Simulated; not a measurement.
{"property": "capture of carriers at a defect's level", "host": "Hf₀.₅Zr₀.₅O₂ in hafnia's polar orthorhombic form, with Hf and Zr in alternate (001) planes", "formula": "HfZrO4", "space_group": "Pc", "defect": "Mg on a site of Hf next to Sc on a site of Hf", "symbol": "Mg_Hf–Sc_Hf", "level": "(+1/0)", "series": ["Capture at the levels of Mg_Hf–Sc_Hf in Hf₀.₅Zr₀.₅O₂ in hafnia's polar orthorhombic form, with Hf and Zr in alternate (001) planes", "Capture at the (+1/0) level of Mg_Hf in Hf₀.₅Zr₀.₅O₂ in hafnia's polar orthorhombic form, with Hf and Zr in alternate (001) planes, alone and with a neighbouring defect", "Capture at the (+1/0) level of Sc_Hf in Hf₀.₅Zr₀.₅O₂ in hafnia's polar orthorhombic form, with Hf and Zr in alternate (001) planes, alone and with a neighbouring defect"], "method": "Every value is calculated by DFT, and not measured, in our plane-wave PAW DFT code. Each is under its method's name: the screened hybrid HSE06; DD-r²SCAN, which is r²SCAN with a share of 1/ε∞ = 0.205 of unscreened exact exchange; the middle-range hybrid HISS; or plain r²SCAN, whose gap is too narrow. The cell has 144 sites, on r²SCAN's lattice, with one mean-value k-point and smooth cutoffs centred on 510 eV (HSE06 and HISS) and 540 eV (DD-r²SCAN and r²SCAN). Each charge's start came from a search of many sites, shapes and spins in r²SCAN and HSE06, on an earlier build. HSE06 relaxed those starts. To find two states that a downhill path joins, one charge's structure is then given the other charge and relaxed. Each method relaxed both states at those spins, and followed each along the line through the minima, with closed shells kept unpolarised. Lower electronic states were searched for at both minima's structures, and not at the other points. The points take a looser SCF tolerance than the default, which moved a test's energy by under 0.2 meV. Where the carrier leaves its orbital on the defect, the difference of the two curves is extended as a straight line. Levels have Kumagai and Oba's correction (Phys. Rev. B 89, 195205), and count from that method's own band edges. The ions beyond the cell are added, as a second vibration that a point charge displaces, to the relaxation energies, Huang–Rhys factors, light, barriers and cross-sections. Cross-sections follow Alkauskas, Yan and Van de Walle (Phys. Rev. B 90, 075202), on each method's anharmonic curves. All take HSE06's electron–phonon coupling with the bands within 26 meV of the edge, uncorrected for the cell's charge, and a point charge's Sommerfeld factor at HSE06's harmonic mean mass. That analysis is by our own code. There is no spin–orbit coupling, dispersion term, vibrational entropy or narrowing of the gap by vibrations.", "lab_check": {"result": "This kind missed most of the marks that were set before it was compared with measurements. Only its levels passed. The figures are HSE06's, mostly for Si, Ge and GaN, and no gate oxide or silicon nitride was checked.", "levels": "Passed in HSE06 and DD-r²SCAN, and missed in the other two. 55 of 57 were found, and missed by 0.13 eV on average (10% of the gap), and by up to 0.67. DD-r²SCAN's missed by 0.13, HISS's by 0.18 and r²SCAN's by 0.28. Differences within a host missed by 0.14 eV, which is 90% of their mean size, though those over 0.2 eV had the right sign in 93% of pairs. The only three in oxides (Ga₂O₃ and ZnO) were all about 0.4 eV too shallow (34 to 71% of their depth). HSE06's gaps of GaN and AlN are 8% too narrow, and the other hybrids' 5 to 16% too wide. Oxides' gaps may be further off.", "relaxation_energies": "Missed. 20 were too large by 0.17 eV on average (53% of the measured mean), as an offset and not a factor, and the other hybrids' were larger still. In GaN about 0.07 eV of that comes from how the measured ones are defined. Changes within a host were good to 28%, and those over 0.1 eV had the right sign in 96% of pairs. Ten phonon energies were 37% too low, largely as they leave out the ions beyond the cell.", "light": "Missed. All 16 energies were too low, by 0.45 eV on average (17%; DD-r²SCAN's missed by 12% and HISS's by 11%) and by up to 1.3 in ZnO, though changes over 0.2 eV within a host all had the right sign. Ten widths in GaN were within 11% on average, but their order was unreliable.", "cross_sections": "Missed badly. 30 of 44 got a value. The 16 that release under three times their relaxation energy were off by a median factor of 10, and by up to 10⁵. The other 14 were off by a median factor of about 6,000, and by up to 10¹⁰ or more, nearly all too low, as were all 7 at attractive centres.", "barriers": "Missed. The cross-sections' own had a value for only 11, which missed by 0.02 eV on average, or as much as their size. Of the 16 classical barriers on the curves, 8 were under 0.1 eV, and the rest were 0.12 to 2.3 eV. So a high barrier or a small cross-section here doesn't show that the real capture is slow."}, "known_error": "A random sample, of 69 levels of 25 defects, was repeated in HSE06 in a cell about twice as large, at one k-point. In gaps over 2 eV the levels moved by 0.3% of the gap on average, the relaxation energies by 1.5% of their mean and the barriers by 5% of theirs. In narrower gaps those were 1.3%, 7% and 27%, the last mostly in a few cases. Cross-sections typically moved under twofold, but at worst by over 10⁵ (in Ge). By the later, fuller set of those repeats, about one in nine distances between the minima, and one in seven Huang–Rhys factors, moved by 10% or more. Searching 26 crossings in all coordinates changed their barriers by about 20% of their mean, and lowered 5 by over 0.1 eV. In a small cell, VASP's HSE06 repeated 172 sums of the two relaxation energies to 0.3% of their mean in the wider gaps, and to 0.5% in the narrower. In one more it ended in another electronic state, and was 55% higher. A barrier that rests on an extended curve is rough. Searching 61 defects again, with three times the random moves, found a lower state at 7 of their 183 stable charges (4%).", "definitions": "Q is the mass-weighted distance along the straight line from the higher charge's minimum (x = 0) to the lower's (x = 1). A charge's relaxation energy is its energy at the other's structure above its own minimum. Its phonon energy is from the cell's curvature along Q about that minimum, and its Huang–Rhys factor counts the phonons in its relaxation. A barrier on the curves is the least classical energy at which the two states meet, with the carrier at its band's edge. Tunnelling or a crossing off the line can make a real activation energy far lower, and a repulsive centre's field adds to it. Marcus's is (released − λ)²/4λ, for the mean relaxation energy λ, where the two are within twofold. A capture is inverted if it releases more than the final charge's relaxation energy. Light's energies are vertical ones, between the level and that band's edge. They're given where they lie in the gap and both charges keep the carrier on the defect, and don't show that it glows. A width is at half height, for a Gaussian. It takes one vibration along the line for all those in the cell, and so is narrower than they would give wherever soft and stiff ones both take part. A cross-section is for direct capture by many phonons alone, into one final structure, and is the coefficient over √(3kT/m), with the density-of-states mass. It leaves out capture through excited or hydrogen-like states, other vibrations, Auger capture and light, so a real one can be far larger. The carrier is taken to be in its band, though many oxides trap holes by themselves. A host's atom between the sites, with an empty site beside it, has sometimes just swung aside by about 1 Å, with its bonds whole. A small v is a vacancy.", "notes_with_values_in_HSE06_unless_they_name_another_method": ["In this host HSE06 traps a hole with no defect, about 0.35 eV from its band's edge. So a defect binds one only by as much as its level is deeper than that.", "Some of these results are doubtful; see the notes after them."], "band_gap_eV": {"HSE06": 5.62, "DD-r²SCAN": 6.33, "HISS": 6.49, "r²SCAN": 4.47}, "level_above_valence_band_eV": {"HSE06": 0.77, "DD-r²SCAN": 1.13, "HISS": 1.22, "r²SCAN": 0.07}, "distance_between_the_minima_u½Å": {"HSE06": 4.79, "DD-r²SCAN": 4.75, "HISS": 4.71, "r²SCAN": 4.64}, "longest_move_of_an_atom_Å": {"HSE06": 0.62, "DD-r²SCAN": 0.6, "HISS": 0.55, "r²SCAN": 0.61}, "part_of_each_relaxation_energy_from_ions_beyond_the_cell_eV": 0.29, "states": [{"charge": 1, "net_spin_μB": 2, "structure_in_HSE06": "One Sc lies on a 7-fold site of Hf, with 7 O at 2.08 to 2.34 Å. One Mg lies 0.55 Å from a 7-fold site of Hf, with 6 O at 1.94 to 2.17 Å. Those two atoms are 4.41 Å apart. Of the host's other atoms, these have drawn together: O–O from 2.72 to 1.31 Å and O–Hf from 3.44 to 2.69 Å.", "relaxation_is_a_rough_one_from_an_extended_curve_in": "HSE06 and r²SCAN", "relaxation_energy_eV": {"HSE06": 1.44, "HISS": 1.44, "r²SCAN": 0.99}, "phonon_energy_meV": {"HSE06": 26, "DD-r²SCAN": 26, "HISS": 27, "r²SCAN": 22}, "Huang_Rhys_factor": {"HSE06": 49.0, "DD-r²SCAN": 39.0, "HISS": 45.0, "r²SCAN": 35.0}}, {"charge": 0, "net_spin_μB": 1, "structure_in_HSE06": "One O lies between the sites, with 1 O at 1.31 Å, 1 Mg at 2.05 Å and 1 Zr at 2.34 Å. One Sc lies on a 7-fold site of Hf, with 7 O at 2.08 to 2.42 Å. One Mg lies 0.42 Å from a 7-fold site of Hf, with 7 O at 1.94 to 2.31 Å. A 3-fold site of O is empty, 1.00 Å from the O, 3.90 Å from the Sc and 2.41 Å from the Mg.", "relaxation_energy_eV": {"HSE06": 1.68, "DD-r²SCAN": 1.73, "HISS": 1.85, "r²SCAN": 1.19}, "phonon_energy_meV": {"HSE06": 25, "DD-r²SCAN": 26, "HISS": 26, "r²SCAN": 26}, "Huang_Rhys_factor": {"HSE06": 59.0, "DD-r²SCAN": 60.0, "HISS": 63.0, "r²SCAN": 39.0}}], "electron_capture": {"reaction": "Mg_Hf–Sc_Hf(+1) + e⁻ → Mg_Hf–Sc_Hf(0)", "centre": "attractive", "energy_released_eV": {"HSE06": 4.85, "DD-r²SCAN": 5.2, "HISS": 5.27, "r²SCAN": 4.4}, "barrier_rests_on_an_extended_curve_in": "HSE06, DD-r²SCAN, HISS and r²SCAN", "barrier_on_the_curves_eV": {"HSE06": "2.1 to over 2.5, by where the extension begins", "DD-r²SCAN": "2.4 to over 2.5, by where the extension begins", "r²SCAN": "over 2.5"}, "Marcus's_barrier_eV": {"HSE06": 1.73, "DD-r²SCAN": 2.34, "HISS": 2.0, "r²SCAN": "over 2.5"}, "emitted_light_eV": {"HSE06": 3.16, "DD-r²SCAN": 3.47, "HISS": 3.42, "r²SCAN": 3.21}, "its_width_at_0_K_eV": {"HISS": 0.57, "r²SCAN": 0.43}, "no_cross_section": "No usable electron–phonon coupling was obtained."}, "hole_capture": {"reaction": "Mg_Hf–Sc_Hf(0) + h⁺ → Mg_Hf–Sc_Hf(+1)", "centre": "neutral", "energy_released_eV": {"HSE06": 0.77, "DD-r²SCAN": 1.13, "HISS": 1.22, "r²SCAN": 0.07}, "barrier_rests_on_an_extended_curve_in": "HSE06, DD-r²SCAN, HISS and r²SCAN", "barrier_on_the_curves_eV": {"DD-r²SCAN": 0.05, "HISS": 0.06}, "Marcus's_barrier_eV": {"HSE06": 0.1, "DD-r²SCAN": 0.02, "HISS": 0.03, "r²SCAN": 0.24}, "absorbed_light_that_frees_the_carrier_eV": {"HSE06": 2.46, "DD-r²SCAN": 2.86, "HISS": 3.07, "r²SCAN": 1.26}, "no_cross_section": "No usable electron–phonon coupling was obtained."}, "agreement_between_methods": {"the_level_lies": {"in the gap's lower half": "HSE06, DD-r²SCAN, HISS and r²SCAN"}, "the_lower_barrier_on_the_curves_is": {"the hole's": "HISS and r²SCAN"}, "the_electron's_capture_is": {"inverted": "HSE06, DD-r²SCAN, HISS and r²SCAN"}, "the_hole's_capture_is": {"not inverted": "HSE06, DD-r²SCAN, HISS and r²SCAN"}, "range_of_λ_among_the_hybrids_as_percent_of_its_mean": 10}, "atoms_in_HSE06": {"orbital_that_takes_the_carrier": "By Löwdin's projections at x = 0.5 and one k-point, which can make like atoms differ, it has 46% on O13 (mostly p) and 33% on O15 (mostly p), and 8% on the half of the atoms that is furthest from the defect.", "bonds_and_near_distances_that_change_most_Å_from_+1_to_0": ["O13–Mg1 2.999 → 2.217", "O13–Hf1 2.691 → 3.345", "O13–O15 2.20 → 2.76", "Zr1–O11 2.959 → 2.569", "O5–Mg1 2.077 → 2.312", "O16–Zr2 2.125 → 2.280", "O2–Mg1 1.992 → 2.136"], "columns": "atom | place at x = 0, in Å from the defect's middle | move to x = 1, in Å | moments at x = 0 and 1, in μB | Bader charges likewise", "nearest_atoms": ["Sc1 | 1.41 1.70 0.04 | 0.03 0.00 0.01 | 0.01 0.02 | 2.17 2.17", "Mg1 | -1.41 -1.70 -0.04 | 0.09 0.19 0.24 | 0.01 0.01 | 1.76 1.76", "O1 | -2.73 -2.21 1.27 | -0.01 -0.01 0.02 | 0.01 0.00 | -1.43 -1.42", "O2 | -0.16 -2.50 -1.38 | -0.02 0.03 0.05 | 0.01 0.01 | -1.44 -1.43", "O3 | -0.06 -2.51 1.24 | 0.01 -0.10 0.05 | 0.01 0.00 | -1.43 -1.43", "O4 | -1.39 0.25 -0.73 | 0.15 0.01 -0.12 | 0.46 0.50 | -0.45 -0.42", "O5 | -2.94 -2.23 -1.34 | 0.01 0.04 0.03 | 0.00 0.01 | -1.41 -1.39", "O6 | 2.56 2.94 1.25 | 0.03 0.01 0.00 | 0.00 0.00 | -1.38 -1.37", "O7 | 2.92 0.48 -0.80 | 0.03 0.01 0.01 | 0.00 0.00 | -1.38 -1.38", "O8 | 2.43 2.97 -1.30 | 0.00 0.00 0.00 | 0.00 0.00 | -1.39 -1.39", "O9 | -0.13 2.51 1.27 | 0.05 0.04 -0.04 | 0.00 0.00 | -1.39 -1.39", "O10 | 1.83 0.51 1.76 | 0.04 0.04 0.03 | 0.00 0.00 | -1.36 -1.36", "O11 | -0.15 0.05 -0.35 | 0.19 -0.01 -0.36 | 0.45 0.38 | -0.45 -0.48", "O12 | -0.27 2.56 -1.34 | -0.03 0.04 -0.03 | 0.00 0.00 | -1.38 -1.38", "O13 | -0.80 -0.26 2.52 | 0.02 0.07 -0.61 | 0.58 0.00 | -0.97 -1.37", "Zr1 | 1.05 -1.26 -2.71 | -0.02 0.02 0.01 | 0.01 0.01 | 2.72 2.72", "O14 | 4.47 -0.15 1.75 | 0.01 0.01 0.00 | 0.00 0.00 | -1.37 -1.37", "Zr2 | -1.69 1.64 2.59 | 0.07 -0.14 -0.09 | 0.01 0.00 | 2.74 2.73", "O15 | 0.45 -0.14 4.32 | 0.00 -0.01 0.06 | 0.34 0.00 | -1.17 -1.38", "Hf1 | -1.31 -1.16 5.00 | 0.01 0.00 0.06 | 0.00 0.00 | 2.79 2.78", "O16 | -2.91 2.90 3.78 | 0.01 -0.01 -0.01 | 0.00 0.00 | -1.38 -1.39"]}, "curves_in_HSE06": {"columns": "x | Q in u½Å | the cell's energy in eV above its own minimum, of Mg_Hf–Sc_Hf(+1) | of Mg_Hf–Sc_Hf(0). Brackets mark a point that the curve leaves out, as one charge's electrons are changing their state there or before it, and a dash one that wasn't obtained.", "points": ["-1.00 | -4.77 | 2.651 | –", "-0.77 | -3.70 | 1.442 | –", "-0.54 | -2.58 | 0.633 | –", "-0.29 | -1.41 | 0.172 | (1.911)", "0.00 | 0.00 | 0.000 | (1.396)", "0.17 | 0.80 | 0.047 | 1.004", "0.33 | 1.60 | 0.175 | 0.644", "0.50 | 2.40 | 0.361 | 0.365", "0.67 | 3.19 | 0.574 | 0.166", "0.83 | 3.99 | (0.767) | 0.044", "1.00 | 4.79 | (0.845) | 0.000", "1.30 | 6.24 | (1.040) | 0.189", "1.52 | 7.29 | – | 0.670", "1.71 | 8.17 | – | 1.467", "1.87 | 8.98 | – | 2.668"]}, "host_crystal": {"primitive_cell_Å": ["0.0000 5.0511 0.0000", "-0.0077 0.0000 5.0781", "5.2654 0.0000 -0.0080"], "supercell_matrix": [[-2, 1, -1], [1, -2, -1], [-1, -2, 1]], "nearest_image_Å": 12.5, "means_over_directions_in_r²SCAN": {"optical_permittivity": 4.88, "static_permittivity": 23.6, "mean_longitudinal_optical_phonon_meV": 83}, "masses_of_one_band_and_valley_in_HSE06": {"electron": {"density_of_states": 1.8, "harmonic_mean": 1.8}, "hole": {"density_of_states": 2.5, "harmonic_mean": 1.7}}}, "notes_on_the_results": {"notes_with_values_in_HSE06_unless_they_name_another_method": ["The search for starts, in HSE06 or r²SCAN, met a state well under its own lowest Mg_Hf–Sc_Hf(+1), at this charge or another, in which the host had rearranged further or another defect had formed. That state wasn't taken as a start.", "The search for starts, in HSE06 or r²SCAN, met a state well under its own lowest Mg_Hf–Sc_Hf(0), at this charge or another, in which the host had rearranged further or another defect had formed. That state wasn't taken as a start.", "In HSE06 and DD-r²SCAN the range of the electron's barrier includes an extension from a point at which two orbitals seem to mix, which tends to be too high.", "In HSE06, DD-r²SCAN and HISS the carrier changes its orbital on the defect between the minima. The curves keep to one orbital, so barriers beyond that change are less sure.", "In HSE06 and r²SCAN an atom moves by over 0.6 Å, so one straight vibration describes the change only roughly."]}, "run_times": ["HSE06 relaxation and search for lower electronic states in our DFT code, 3 runs (144 atoms): 37 to 49 s each on one H100.", "HSE06 in our DFT code: both charges' relaxations, the points of both curves, and the searches for lower electronic states (144 atoms): 329 s on one H100.", "HSE06 relaxation of the perfect supercell, and band edges in the primitive cell, in our DFT code (144 atoms): 24 s on one H200.", "HSE06 electron–phonon couplings with the band edges in our DFT code (144 atoms): 199 s on one H100.", "DD-r²SCAN in our DFT code: both charges' relaxations, the points of both curves, and the searches for lower electronic states (144 atoms): 413 s on one H100.", "DD-r²SCAN relaxation of the perfect supercell, and band edges in the primitive cell, in our DFT code (144 atoms): 24 s on one H200.", "HISS in our DFT code: both charges' relaxations, the points of both curves, and the searches for lower electronic states (144 atoms): 532 s on one H100.", "HISS relaxation of the perfect supercell, and band edges in the primitive cell, in our DFT code (144 atoms): 34 s on one H200.", "r²SCAN in our DFT code: both charges' relaxations, the points of both curves, and the searches for lower electronic states (144 atoms): 1,685 s on 32 vCPUs (Intel Xeon 6975P-C).", "r²SCAN relaxation of the perfect supercell, and band edges in the primitive cell, in our DFT code (144 atoms): 17 s on 32 vCPUs (AMD EPYC)."]}